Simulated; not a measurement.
{"stack_from_the_bottom_up": "NiAl(110) | 3 atomic planes of Ta-terminated rock-salt TaN(111) | NiAl(110)", "subject": "The electrical resistance and the adhesion of a thin crystalline layer between two conductors, as at the floor of a via in a chip's wiring.", "series": ["Conductors on both sides of 3 atomic planes of Ta-terminated rock-salt TaN(111) (what changes is the conductor, and with it the match of the lattices)", "NiAl(110) | 3 atomic planes of Ta-terminated rock-salt TaN(111) | another conductor (what changes is that conductor, and with it the match of the lattices)", "Films of Ta-terminated rock-salt TaN(111) between two crystals of NiAl(110) (what changes is the film's thickness)"], "method": {"structure": "Plane-wave PAW r²SCAN in our DFT code, at 0 K, with a smooth cutoff centred on 510 eV and no spin–orbit coupling. The slab has 193 atoms and 93 Å², with vacuum beyond it and a dipole correction. Its crystals share one plane lattice, at which each bulk was relaxed along the normal. Each lead's outer planes keep that bulk's spacing, and the upper ones move as one block. The rest was relaxed with 10 k-points in the plane and 0.2 eV of Gaussian smearing, without spin.", "search": "The learned potentials PET-MAD-XS and PET-MAD proposed forms, in 360 relaxations and short anneals. Those varied each crystal's translation and twin, and the number of each lead's atoms at its face (by whole formula units), which come from or go to its bulk. 2 of 2 independent searches ended within 0.01 J/m² of PET-MAD's lowest. r²SCAN relaxed 5 forms, and the lowest that kept both leads' crystals whole is given. The faces, their terminations and orientation, and the repeat were chosen, and not searched. The interfaces were kept sharp, so mixing and reaction weren't tried. A separate search, which let N move, follows the structure.", "resistance": "Landauer transmission at zero bias between two semi-infinite perfect crystals, from plane-wave PAW DFT in our DFT code, in r²SCAN, PBEsol and LAK (the meta-GGA of Lebeda, Aschebrock and Kümmel), all on one structure. The junction's potential comes from a slab of 353 atoms, with about 15 Å or more of each crystal, k-points that span 38 Å or more, a Gaussian smearing of 0.1 eV and no search for lower electronic states. Each crystal's potential comes from a bulk run of its own. The plane waves fade out smoothly around 510 eV in r²SCAN, 480 eV in PBEsol and 570 eV in LAK. The conductance per area, G, is averaged over the electrons' energies at 300 K, with the atoms at rest, and is summed over 50 inequivalent k-points in r²SCAN, on a fixed mesh of 12×8. With G₁ and G₂ the perfect crystals' ballistic conductances, the specific resistance is 1/G − (1/G₁ + 1/G₂)/2, a formula that takes the arriving electrons' directions to be randomised. 1 fΩ m² is 10⁻¹⁵ Ω m².", "adhesion": "The work of adhesion parts two materials. A bare lead is left with a perfect, pure face, for which any atoms come from or go to its bulk, and a film stays on its other side. The stack has the same layers from both ends, so only its upper side was parted. Each half keeps the stack's plane lattice, and was shaken and relaxed by r²SCAN, with no search for reconstructions. The energies are single points with 20 k-points and 0.15 eV of smearing, extrapolated to none, each with a search for lower electronic states, which tries other magnetic orders in r²SCAN only. PBEsol and RPBE use r²SCAN's structures, scaled evenly to their own mean volume of the two leads."}, "checks_and_errors": {"resistance": "This method missed its lab check. On sharp joins of 27 pairs of elemental metals, the main method differed from the resistances measured in cold, mostly sputtered multilayers by a factor of 1.8 on average, with 16 too high, and several off by over threefold. A magnet counted by a quarter of the sum of its two spins' resistances. Without the 4 pairs that mix most in those samples the mean factor was 1.6. Where two pairs' measurements differ by over 75%, it ordered them rightly 83% of the time. Through a layer of h-BN it was many orders of magnitude under the one measurement, whose transferred sheet may not have been in clean contact. We found no usable measurement for a conducting liner, a residue or a compound's join. As a second code, SIESTA with TBtrans repeated 88 of our smaller junctions in PBEsol, on the same structures and by the same formula. Of those, 53 had a liner or residue, and 81 were drawn at random. It gave no result on 2 more. It hadn't finished 2 more. Our DFT code's whole resistance differed from SIESTA's by a median 1.9%, and by at most 17%.", "adhesion": "Works of adhesion missed our lab check, on 12 similar pairs, nearly all with Cu. Clean cells at 0 K differed from the measurements, most of which were made hot, by 99% of their size on average (10 too high).", "our_tests_of_these_stacks": "In 12 stacks, longer leads with refined k-points moved the resistance by under 4%, but by 9% through graphene. In eight, denser k-points moved the work by under 1%. Relaxing 4 Å more of each lead moved the work by up to 3%, and the resistance by up to 4% in six joins and by 5, 9 and 21% through three crystalline films. In 11 such stacks drawn at random, a search of twice the effort from another seed found a form over 0.01 J/m² lower once, by 0.08 J/m². The match matters more: Mo(001) | TiN(001) | Mo(001) had about three times the resistance and twice the adhesion with Mo[100] along TiN[110], atom for atom, as with their cube axes aligned, at 8:9 cells. ", "limits": "The film has no vacancies or grain boundaries, and its atoms are at rest, so it lacks a real film's own resistivity, and its resistance needn't rise with its thickness. A real liner is often amorphous, off its formula or oxidised. A small repeat has no widely spaced misfit dislocations, and fixes the crystals' orientation and strain. The given work keeps TaN's Ta face ideal, both in the stack and bare, though the bare face is only a local minimum. "}, "layers_in_r²SCAN": {"lower NiAl": {"crystal": "CsCl type", "surface_cells": 8, "principal_strains_in_the_plane_percent": [0.9, -1.2], "strain_along_the_normal_percent": 0.3}, "TaN": {"crystal": "rock salt", "surface_cells": 11, "principal_strains_in_the_plane_percent": [2.4, -1.9], "height_from_its_lowest_atom_to_its_highest_A": 3.13, "mean_and_largest_distance_of_an_atom_from_its_crystal's_site_A": [0.13, 0.3], "least_angle_between_its_closest_rows_of_metal_atoms_and_those_of_the_crystal_below_deg": 8}, "upper NiAl": {"crystal": "CsCl type", "surface_cells": 8, "principal_strains_in_the_plane_percent": [0.9, -1.2], "strain_along_the_normal_percent": 0.3, "least_angle_between_its_closest_rows_of_metal_atoms_and_those_of_the_crystal_below_deg": 8}, "atoms_added_to_the_lower_and_the_upper_lead's_perfect_face": [0, 0]}, "resistance": {"by_method": {"r²SCAN": {"specific_resistance_fOhm_m2": 1.64, "conductance_per_fOhm_m2": 0.3834, "perfect_crystal's_ballistic_conductance_per_fOhm_m2": 1.03, "percent_of_channels_reflected": 62.7, "change_in_the_resistance_on_every_other_k_point_percent": -2.3}, "PBEsol": {"specific_resistance_fOhm_m2": 1.6, "conductance_per_fOhm_m2": 0.3887, "perfect_crystal's_ballistic_conductance_per_fOhm_m2": 1.03, "percent_of_channels_reflected": 62.4, "change_in_the_resistance_on_every_other_k_point_percent": -1.8}, "LAK": {"specific_resistance_fOhm_m2": 1.67, "conductance_per_fOhm_m2": 0.3789, "perfect_crystal's_ballistic_conductance_per_fOhm_m2": 1.03, "percent_of_channels_reflected": 63.1, "change_in_the_resistance_on_every_other_k_point_percent": -2.4}}, "range_across_methods_as_percent_of_their_mean": 3.8, "what_it_adds_to_a_via_of_10_by_10_nm_in_r²SCAN_ohm": 16.4}, "adhesion": {"TaN | upper NiAl": {"work_of_adhesion_J_m2": {"r²SCAN": 4.03, "PBEsol": 4.14, "RPBE": 3.4}, "work_functions_of_the_parted_faces_in_r²SCAN_eV": {"lower half": 4.96, "upper half": 4.85}}}, "other_low_forms": [{"r²SCAN_energy_over_the_given_form_J_m2": 0.006, "r²SCAN_specific_resistance_fOhm_m2": 1.59}], "with_copper_for_comparison": {"Cu(111) | 3 atomic planes of Ta-terminated rock-salt TaN(111) | Cu(111)": {"specific_resistance_fOhm_m2": {"r²SCAN": 0.995, "PBEsol": 1.0, "LAK": 0.983}, "work_of_adhesion_J_m2": {"r²SCAN": 4.01, "PBEsol": 4.2, "RPBE": 3.21}, "notes": ["These values are for the TaN's ideal Ta face. The lowest form that we found with N moved out from beneath such a face (1 N at the lower face, where each plane has 9 sites) is 0.08 J/m² higher in r²SCAN (2% of that interface's work)."]}}, "bonds_and_charges_in_r²SCAN": {"lower NiAl | TaN": {"spacing_of_the_two_first_layers_A": 2.28, "their_ranges_of_heights_A": [0.73, 0.44], "pairs_of_the_two_materials": {"Al-N": {"shortest_A": 3.55}, "Al-Ta": {"shortest_A": 2.65, "within_3.19_A": {"per_nm2": 20.5, "mean_A": 2.88}}, "Ni-N": {"shortest_A": 3.48}, "Ni-Ta": {"shortest_A": 2.45, "within_3.3_A": {"per_nm2": 18.4, "mean_A": 2.73}}}, "atoms_at_the_interface": {"lower NiAl": {"Al": {"atoms": 8, "mean_bader_charge_e": 1.65}, "Ni": {"atoms": 8, "mean_bader_charge_e": -1.69}}, "TaN": {"Ta": {"atoms": 11, "mean_bader_charge_e": 1.02}}}}, "TaN | upper NiAl": {"spacing_of_the_two_first_layers_A": 2.28, "their_ranges_of_heights_A": [0.44, 0.73], "pairs_of_the_two_materials": {"N-Al": {"shortest_A": 3.55}, "N-Ni": {"shortest_A": 3.48}, "Ta-Al": {"shortest_A": 2.65, "within_3.19_A": {"per_nm2": 20.5, "mean_A": 2.88}}, "Ta-Ni": {"shortest_A": 2.45, "within_3.3_A": {"per_nm2": 18.4, "mean_A": 2.73}}}, "atoms_at_the_interface": {"TaN": {"Ta": {"atoms": 11, "mean_bader_charge_e": 1.02}}, "upper NiAl": {"Ni": {"atoms": 8, "mean_bader_charge_e": -1.69}, "Al": {"atoms": 8, "mean_bader_charge_e": 1.65}}}}, "the leads' deeper relaxed planes": {"lower NiAl": {"Al": {"atoms": 16, "mean_bader_charge_e": 1.91}, "Ni": {"atoms": 16, "mean_bader_charge_e": -1.95}}, "upper NiAl": {"Ni": {"atoms": 16, "mean_bader_charge_e": -1.95}, "Al": {"atoms": 16, "mean_bader_charge_e": 1.91}}}, "net_bader_charge_e_per_nm2": {"lower NiAl": -1.2, "TaN": 2.4, "upper NiAl": -1.2}}, "notes": ["These values are for the TaN's ideal Ta face. The lowest form that we found with N moved out from beneath such a face (1 N at the lower face, where each plane has 11 sites) is 0.01 J/m² higher in r²SCAN (0.3% of that interface's work)."], "structure": {"about": "The relaxed slab. Its first 32 atoms and its next 32 are perfect crystal, which the lower and the upper lead continue.", "cell_A": [[8.1417, 0.0, 0.0], [0.1958, 11.368, 0.0], [0.0, 0.0, 37.0]], "atoms_A": [["Al", 2.207, 9.947, 8.53], ["Al", 6.278, 9.947, 8.53], ["Al", 2.158, 7.105, 8.53], ["Al", 6.229, 7.105, 8.53], ["Al", 2.109, 4.263, 8.53], ["Al", 6.18, 4.263, 8.53], ["Al", 2.06, 1.421, 8.53], ["Al", 6.131, 1.421, 8.53], ["Ni", 0.0, 0.0, 8.53], ["Ni", 4.071, 0.0, 8.53], ["Ni", 0.147, 8.526, 8.53], ["Ni", 4.218, 8.526, 8.53], ["Ni", 0.098, 5.684, 8.53], ["Ni", 4.169, 5.684, 8.53], ["Ni", 0.049, 2.842, 8.53], ["Ni", 4.12, 2.842, 8.53], ["Al", 0.171, 9.947, 6.5], ["Al", 4.242, 9.947, 6.5], ["Al", 0.122, 7.105, 6.5], ["Al", 4.193, 7.105, 6.5], ["Al", 0.073, 4.263, 6.5], ["Al", 4.144, 4.263, 6.5], ["Al", 0.024, 1.421, 6.5], ["Al", 4.095, 1.421, 6.5], ["Ni", 6.106, 0.0, 6.5], ["Ni", 2.035, 0.0, 6.5], ["Ni", 6.253, 8.526, 6.5], ["Ni", 2.182, 8.526, 6.5], ["Ni", 6.204, 5.684, 6.5], ["Ni", 2.133, 5.684, 6.5], ["Ni", 6.155, 2.842, 6.5], ["Ni", 2.084, 2.842, 6.5], ["Ni", 7.291, 11.274, 27.795], ["Ni", 3.22, 11.274, 27.795], ["Ni", 7.242, 8.432, 27.795], ["Ni", 3.171, 8.432, 27.795], ["Ni", 7.193, 5.59, 27.795], ["Ni", 3.122, 5.59, 27.795], ["Ni", 7.144, 2.748, 27.795], ["Ni", 3.073, 2.748, 27.795], ["Al", 1.16, 9.853, 27.795], ["Al", 5.231, 9.853, 27.795], ["Al", 1.111, 7.011, 27.795], ["Al", 5.182, 7.011, 27.795], ["Al", 1.062, 4.169, 27.795], ["Al", 5.133, 4.169, 27.795], ["Al", 1.013, 1.327, 27.795], ["Al", 5.084, 1.327, 27.795], ["Ni", 1.184, 11.274, 29.825], ["Ni", 5.255, 11.274, 29.825], ["Ni", 1.136, 8.432, 29.825], ["Ni", 5.206, 8.432, 29.825], ["Ni", 1.087, 5.59, 29.825], ["Ni", 5.157, 5.59, 29.825], ["Ni", 1.038, 2.748, 29.825], ["Ni", 5.108, 2.748, 29.825], ["Al", 3.195, 9.853, 29.825], ["Al", 7.266, 9.853, 29.825], ["Al", 3.146, 7.011, 29.825], ["Al", 7.217, 7.011, 29.825], ["Al", 3.098, 4.169, 29.825], ["Al", 7.168, 4.169, 29.825], ["Al", 3.049, 1.327, 29.825], ["Al", 7.119, 1.327, 29.825], ["Al", 0.168, 9.979, 14.702], ["Al", 4.411, 9.848, 14.669], ["Al", 0.322, 7.153, 14.624], ["Al", 4.208, 6.871, 14.561], ["Al", 0.138, 4.423, 14.444], ["Al", 3.988, 4.195, 14.553], ["Al", 8.069, 1.563, 14.654], ["Al", 4.066, 1.416, 14.665], ["Ni", 6.136, 0.103, 14.838], ["Ni", 2.021, 0.015, 14.835], ["Ni", 6.284, 8.248, 14.878], ["Ni", 2.39, 8.479, 14.669], ["Ni", 6.265, 5.606, 14.791], ["Ni", 2.154, 5.685, 14.151], ["Ni", 6.117, 3.011, 14.756], ["Ni", 1.934, 2.901, 14.626], ["Al", 6.312, 9.948, 12.695], ["Al", 2.24, 9.968, 12.677], ["Al", 6.259, 7.091, 12.656], ["Al", 2.197, 7.218, 12.46], ["Al", 6.185, 4.274, 12.603], ["Al", 2.109, 4.167, 12.43], ["Al", 6.135, 1.419, 12.669], ["Al", 2.067, 1.397, 12.647], ["Ni", 4.089, -0.007, 12.643], ["Ni", 0.023, -0.004, 12.662], ["Ni", 4.267, 8.529, 12.623], ["Ni", 0.163, 8.567, 12.616], ["Ni", 4.158, 5.649, 12.479], ["Ni", 0.132, 5.751, 12.476], ["Ni", 4.153, 2.806, 12.57], ["Ni", 0.055, 2.82, 12.56], ["Al", 4.26, 9.959, 10.585], ["Al", 0.173, 9.961, 10.586], ["Al", 4.214, 7.126, 10.538], ["Al", 0.12, 7.15, 10.53], ["Al", 4.163, 4.234, 10.523], ["Al", 0.071, 4.255, 10.53], ["Al", 4.113, 1.399, 10.572], ["Al", 0.029, 1.394, 10.569], ["Ni", 2.243, 11.356, 10.587], ["Ni", 6.118, -0.007, 10.573], ["Ni", 2.2, 8.59, 10.516], ["Ni", 6.246, 8.554, 10.603], ["Ni", 2.138, 5.699, 10.514], ["Ni", 6.211, 5.697, 10.593], ["Ni", 2.087, 2.775, 10.51], ["Ni", 6.184, 2.813, 10.584], ["Ta", 3.671, 10.97, 17.007], ["Ta", 0.462, 0.465, 17.039], ["Ta", 5.71, 1.568, 16.97], ["Ta", 2.821, 2.575, 16.91], ["Ta", 7.896, 3.523, 16.903], ["Ta", 5.042, 4.692, 16.955], ["Ta", 2.037, 5.722, 16.599], ["Ta", 7.235, 6.724, 16.987], ["Ta", 4.284, 7.932, 16.987], ["Ta", 1.346, 8.859, 16.948], ["Ta", 6.513, 9.886, 16.941], ["N", 4.015, 1.226, 18.315], ["N", 1.045, 2.281, 18.103], ["N", 6.151, 3.313, 18.222], ["N", 3.181, 4.369, 18.01], ["N", 0.392, 5.351, 18.045], ["N", 5.393, 6.487, 18.094], ["N", 2.527, 7.328, 18.02], ["N", 7.768, 8.481, 18.162], ["N", 4.865, 9.635, 18.306], ["N", 2.0, 10.474, 18.231], ["N", 6.805, 0.243, 18.279], ["Ta", 5.356, 11.242, 19.726], ["Ta", 2.154, 0.903, 19.369], ["Ta", 7.441, 2.071, 19.422], ["Ta", 4.377, 3.02, 19.415], ["Ta", 1.487, 4.026, 19.355], ["Ta", 6.736, 5.129, 19.287], ["Ta", 3.722, 5.992, 19.318], ["Ta", 0.879, 7.075, 19.385], ["Ta", 6.048, 8.104, 19.376], ["Ta", 3.109, 9.029, 19.338], ["Ta", 8.299, 10.238, 19.338], ["Ni", 1.126, 11.355, 21.533], ["Ni", 5.234, 11.274, 22.174], ["Ni", 1.105, 8.714, 21.447], ["Ni", 4.998, 8.478, 21.655], ["Ni", 1.054, 5.484, 21.487], ["Ni", 5.172, 5.575, 21.491], ["Ni", 1.076, 2.583, 21.569], ["Ni", 5.258, 2.688, 21.7], ["Al", 3.182, 10.087, 21.765], ["Al", 7.067, 9.806, 21.7], ["Al", 2.975, 7.11, 21.656], ["Al", 7.222, 6.981, 21.622], ["Al", 3.127, 4.176, 21.661], ["Al", 7.263, 4.027, 21.67], ["Al", 3.204, 1.396, 21.772], ["Al", 7.056, 1.167, 21.879], ["Ni", 3.231, 11.309, 23.846], ["Ni", 7.256, 11.207, 23.849], ["Ni", 3.121, 8.429, 23.702], ["Ni", 7.225, 8.392, 23.708], ["Ni", 3.104, 5.598, 23.682], ["Ni", 7.169, 5.595, 23.662], ["Ni", 3.04, 2.785, 23.755], ["Ni", 7.137, 2.77, 23.765], ["Al", 5.192, 9.74, 23.864], ["Al", 1.129, 9.868, 23.669], ["Al", 5.149, 6.99, 23.648], ["Al", 1.076, 7.01, 23.63], ["Al", 5.125, 4.193, 23.678], ["Al", 1.057, 4.171, 23.656], ["Al", 5.083, 1.422, 23.896], ["Al", 1.008, 1.317, 23.722], ["Ni", 5.251, 11.259, 25.811], ["Ni", 1.178, 11.262, 25.732], ["Ni", 5.188, 8.368, 25.809], ["Ni", 1.143, 8.405, 25.722], ["Ni", 5.146, 5.602, 25.738], ["Ni", 1.075, 5.598, 25.751], ["Ni", 5.106, 2.815, 25.815], ["Ni", 1.009, 2.777, 25.741], ["Al", 7.269, 9.809, 25.795], ["Al", 3.175, 9.833, 25.786], ["Al", 7.215, 6.998, 25.738], ["Al", 3.128, 6.999, 25.74], ["Al", 7.163, 4.197, 25.755], ["Al", 3.08, 4.191, 25.753], ["Al", 7.121, 1.335, 25.795], ["Al", 3.03, 1.356, 25.802]]}, "forms_with_N_moved_into_an_interface": {"method": "A separate search moved N from the plane just beneath either Ta face into the interface, and left vacancies. An N counts as moved if it ends beyond the outer Ta plane's mean height. In 270 relaxations, the learned potentials PET-MAD-XS and PET-MAD varied how many moved, their places and the crystals' translation. r²SCAN relaxed their lowest form for 2 counts of moved N. The share between the two faces is the potentials' choice, and an energy covers both. N wasn't taken from deeper planes or dissolved in a neighbour, so a lower form may well exist, and no barrier was calculated. The single points, transmissions and partings are made as for the given form, and the last two only where this one is lower.", "r²SCAN_energy_over_the_lowest_ideal_form_on_the_relaxations'_k_points_J_m2": {"1 N at the lower face and 0 at the upper": 0.01, "1 N at the lower face and 1 at the upper": 0.03}, "the_lowest": {"form": "At lower NiAl | TaN, 1 N, for a plane's 11, lies 1.1 Å beyond the mean height of the TaN's outer Ta plane, and 2.0 Å from the nearest atom (Ni) of the other material.", "single_point_energy_over_the_given_form_J_m2": {"r²SCAN": 0.01, "PBEsol": 0.03, "RPBE": 0.02}}}, "run_times": ["r²SCAN relaxation of a bulk crystal, in our DFT code, 2 runs (2 atoms): 6 to 10 s each on 8 vCPUs (AMD EPYC).", "r²SCAN relaxation of the bulk crystals on their common plane lattice, in our DFT code (2 atoms): 118 s on 8 vCPUs (AMD EPYC).", "search for the stack's forms with the learned potentials PET-MAD-XS and PET-MAD, 2 runs (193 atoms): 949 to 1,148 s each on 16 vCPUs (AMD EPYC).", "r²SCAN relaxation of the stack, in our DFT code, 5 runs (189 to 193 atoms): 23 to 50 s each on one H200.", "r²SCAN single point of a strained bulk crystal, in our DFT code (2 atoms): 87 s on 8 vCPUs (AMD EPYC).", "r²SCAN single point, in our DFT code, 4 runs (80 to 193 atoms): 36 to 118 s each on one H200.", "r²SCAN relaxation of one of the parted halves, in our DFT code, 2 runs (80 to 113 atoms): 11 to 17 s each on one H200.", "PBEsol relaxation of a bulk crystal, in our DFT code (2 atoms): 7 s on 16 vCPUs (AMD EPYC).", "PBEsol single point, in our DFT code, 3 runs (80 to 193 atoms): 19 to 56 s each on one H200.", "RPBE relaxation of a bulk crystal, in our DFT code (2 atoms): 10 s on 16 vCPUs (AMD EPYC).", "RPBE single point, in our DFT code, 3 runs (80 to 193 atoms): 24 to 52 s each on one H200.", "r²SCAN transmission in our DFT code, 2 runs (353 atoms): 148 to 159 s each on one H200.", "PBEsol transmission in our DFT code (353 atoms): 133 s on one H200.", "LAK transmission in our DFT code (353 atoms): 210 s on one H200.", "search for forms with N moved into an interface with the learned potentials PET-MAD-XS and PET-MAD (193 atoms): 797 s on 16 vCPUs (Intel Xeon).", "r²SCAN relaxation of the stack, in our DFT code, 2 runs (193 atoms): 29 to 43 s each on one H100.", "r²SCAN single point, in our DFT code (193 atoms): 104 s on one H100.", "PBEsol single point, in our DFT code (193 atoms): 72 s on one H100.", "RPBE single point, in our DFT code (193 atoms): 54 s on one H100."]}